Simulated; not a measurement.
{"formula": "La2Pd3Ge2", "space_group": "C2/m", "property": "orbital make-up of the electronic states", "method": {"name": "r²SCAN, with Löwdin's projections of the states", "program": "our DFT code", "known_error": "In our tests on 61 crystals, our DFT code and VASP agreed within 0.05 eV on a centre and 1 point on a share nine times in ten, but another choice of orbitals often changes a share by 10 to 60% of itself, and typically moves a centre by 0.1 eV, or by 0.3 for an early metal's d and 0.7 for a metal's p."}, "notes": ["Our DFT code projects the states on free atoms' orbitals, made orthogonal by Löwdin's method, and our own script averages over energy, so counts and shares are approximate.", "A shell's centre is the mean energy of the middle 80% of its filled states, over all its element's atoms, and its marks are the means around their 10% and 90% points. Its count includes its share of the bonds, so a formally empty shell has one too.", "Energies are from the Fermi level, and states are counted down to −12 eV, or −17 for La 5d, Ge 4s and Ge 4p. A shell may have gaps between its marks, so its centre is a mean and needn't be a level. Weight in a distant band can pull a mark far out, and the centre too.", "Densities of states are of both spins, and are converged to about 5%, except beside narrow peaks and in dips. Those at the Fermi level are averaged over about 0.1 eV, so beside a steep edge they take in its tail.", "The rest of the states lies in shells that aren't named, such as most elements' outer s, or in no orbital, as between the atoms. Most metals' empty p shells aren't projected on, so their neighbours' counts and shares take in part of that weight.", "The d shell of La is wide enough to take in part of the neighbours' states, so its weight in the filled states and at the Fermi level can be too high.", "The f shell of La is empty in the free atom, so its count is mixed in from other states, and its weight in the filled states and at the Fermi level depends much on the projection."], "structure": {"cell": {"a": 10.776, "b": 4.143, "c": 7.061, "beta": 113.21}, "sites": [["La", "4i", 0.3687, 0, 0.2361], ["Pd", "2a", 0, 0, 0], ["Pd", "4i", 0.1295, 0, 0.4308], ["Ge", "4i", 0.3473, 0, 0.7735]], "relaxed_in": "r²SCAN", "starting_structure": "a calculated one from the Alexandria database"}, "values": {"filled_shells": {"La 5d": {"electrons_per_atom": 2.1, "centre_eV": -2.31, "lower_mark_eV": -6.7, "upper_mark_eV": -0.3}, "La 4f": {"electrons_per_atom": 0.2, "centre_eV": -1.88, "lower_mark_eV": -4.6, "upper_mark_eV": -0.3}, "Pd 4d": {"electrons_per_atom": 9.2, "centre_eV": -3.17, "lower_mark_eV": -4.5, "upper_mark_eV": -1.8}, "Ge 4s": {"electrons_per_atom": 1.4, "centre_eV": -8.66, "lower_mark_eV": -9.5, "upper_mark_eV": -3.7}, "Ge 4p": {"electrons_per_atom": 2.8, "centre_eV": -2.78, "lower_mark_eV": -4.9, "upper_mark_eV": -0.5}}, "states_at_the_fermi_level_per_eV_per_atom": 0.43, "mean_states_per_eV_per_atom_in_ranges_from_the_fermi_level": {"−1.5 to 0 eV": 0.6, "−0.3 to 0 eV": 0.51, "0 to 0.3 eV": 0.41, "0 to 1.5 eV": 0.51}, "shares_at_the_fermi_level_percent": {"La 5d": 38, "Ge 4p": 27, "Pd 4d": 17, "La 4f": 4, "Ge 4s": 2, "the rest": 12}, "states_at_the_fermi_level_per_eV_per_atom_of_its_element": {"La 5d": 0.57, "La 4f": 0.067, "Pd 4d": 0.17, "Ge 4s": 0.025, "Ge 4p": 0.41}}, "ground_state": {"method": "r²SCAN", "program": "our DFT code", "energy_above_hull_meV_per_atom": 88, "magnetic_order": "none"}, "notes_on_the_results": {"notes": ["Within 1.5 eV of the Fermi level the density of states, per eV and atom and averaged over about 0.1 eV, is highest (0.69) at −1.05 eV. Within 1.5 eV of the Fermi level it is lowest (0.40) at +0.15 eV."]}, "run_times": {"this_property": ["Our DFT code, r²SCAN single point with density of states (7 atoms, 486 k-points, 2,890-point k-mesh for the density of states): 31 s on 16 vCPUs (AMD EPYC)."]}}